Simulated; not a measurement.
{"formula": "NaBa2AgO4", "space_group": "P4/mmm", "property": "phonon spectrum", "method": {"name": "harmonic phonons by finite displacements in r²SCAN", "program": "The DFT code for the forces and phonopy 4.13 for the interpolation, with our own scripts for the force constants and sums", "known_error": "In our tests of r²SCAN on insulators without moments, the highest optical frequency at Γ, without any longitudinal shift, was typically 1.3% from the measured one (91 crystals) and the entropy at 298 K 1.2% (62), with nine in ten within about 6 and 4%, but one soft polar mode was 30% too low."}, "notes": ["The force constants are from frozen waves at 7 distinct wavevectors, on a superlattice that is at least 14 Å across.", "The LO–TO splitting is from Born charges and ε∞ found by perturbation theory with r²SCAN.", "The optical frequencies at Γ are without the shift of the longitudinal modes.", "The sums over the modes are given whether or not the crystal survives to each temperature, and leave out anharmonicity and thermal expansion.", "An instability between the calculated wavevectors could be missed, as could a weak one to a uniform strain.", "The Debye temperature is that of a Debye spectrum with the same mean frequency, and can lie far from the usual one, which rests on the sound waves.", "The dispersion's lines are in the reciprocal axes of the conventional cell, and run from Γ up to the wave that doubles the primitive cell. A point with * is interpolated, which is least sure for the lowest branches, and can make a real mode imaginary. At ζ = 0 the longitudinal modes have their shift for that direction.", "The remaining notes are on the crystal's structure and ground state.", "In our tests on oxides and fluorides of Cu or Ag that is beyond divalent, the gap in r²SCAN was typically 45 to 65% narrower than HSE06's, which may itself be too wide."], "values": {"has_imaginary_modes": false, "highest_frequency_cm-1": 598, "optical_frequencies_at_gamma_cm-1": [66, 99, 106, 106, 130, 138, 138, 176, 176, 186, 208, 245, 260, 260, 312, 312, 421, 474, 531, 531, 558], "highest_longitudinal_frequency_at_gamma_cm-1": 596, "frequencies_at_zone_boundary_cm-1": {"X": [51, 58, 67, 88, 98, 103, 123, 127, 148, 151, 162, 171, 208, 209, 241, 246, 254, 308, 374, 407, 498, 499, 556, 598], "M": [58, 58, 80, 84, 94, 125, 131, 131, 131, 145, 155, 155, 209, 229, 251, 251, 263, 299, 374, 374, 529, 537, 543, 543], "A": [76, 76, 77, 80, 116, 128, 128, 133, 133, 189, 247, 247, 247, 251, 278, 290, 290, 308, 308, 330, 517, 518, 518, 521], "R": [78, 83, 90, 94, 123, 124, 131, 140, 162, 177, 206, 218, 236, 236, 258, 289, 312, 327, 328, 329, 492, 496, 536, 560], "Z": [80, 80, 103, 103, 107, 107, 122, 132, 169, 170, 180, 200, 200, 251, 251, 272, 323, 335, 335, 375, 469, 526, 526, 541]}, "dispersion_cm-1": {"(ζ, 0, 0)": {"ζ = 0": [0, 0, 0, 66, 99, 106, 106, 130, 138, 168, 176, 176, 186, 208, 245, 260, 277, 312, 340, 421, 474, 531, 558, 596], "ζ = 1/8*": [15, 21, 39, 66, 99, 104, 107, 129, 140, 168, 168, 174, 193, 208, 247, 258, 273, 312, 344, 420, 475, 528, 558, 596], "ζ = 1/4*": [30, 41, 65, 73, 99, 100, 111, 128, 144, 158, 168, 169, 202, 208, 250, 253, 262, 310, 355, 417, 481, 520, 557, 597], "ζ = 3/8*": [43, 58, 62, 93, 96, 98, 118, 128, 149, 151, 164, 170, 207, 208, 248, 248, 253, 308, 367, 411, 488, 510, 556, 597], "ζ = 1/2": [51, 58, 67, 88, 98, 103, 123, 127, 148, 151, 162, 171, 208, 209, 241, 246, 254, 308, 374, 407, 498, 499, 556, 598]}, "(ζ, ζ, 0)": {"ζ = 0": [0, 0, 0, 66, 99, 106, 106, 130, 138, 168, 176, 176, 186, 208, 245, 260, 277, 312, 340, 421, 474, 531, 558, 596], "ζ = 1/8*": [21, 36, 51, 66, 99, 102, 109, 129, 138, 165, 169, 173, 198, 208, 248, 259, 266, 312, 347, 417, 477, 532, 558, 592], "ζ = 1/4*": [40, 63, 64, 94, 94, 98, 117, 127, 140, 152, 152, 181, 208, 213, 247, 255, 256, 309, 360, 404, 488, 535, 553, 579], "ζ = 3/8*": [53, 61, 77, 86, 95, 124, 126, 128, 137, 138, 149, 172, 209, 225, 246, 252, 261, 302, 370, 384, 509, 540, 542, 561], "ζ = 1/2": [58, 58, 80, 84, 94, 125, 131, 131, 131, 145, 155, 155, 209, 229, 251, 251, 263, 299, 374, 374, 529, 537, 543, 543]}, "(0, 0, ζ)": {"ζ = 0": [0, 0, 0, 66, 106, 106, 129, 138, 138, 152, 176, 176, 186, 208, 260, 260, 312, 312, 380, 421, 474, 531, 531, 558], "ζ = 1/8*": [23, 23, 52, 81, 105, 105, 135, 135, 136, 154, 179, 179, 204, 204, 258, 258, 314, 314, 381, 408, 474, 532, 532, 555], "ζ = 1/4*": [47, 47, 94, 104, 104, 107, 127, 127, 149, 161, 187, 187, 192, 238, 255, 255, 321, 321, 374, 381, 473, 531, 531, 548], "ζ = 3/8*": [68, 68, 103, 103, 115, 115, 116, 126, 162, 174, 177, 196, 196, 252, 252, 263, 330, 330, 338, 378, 471, 528, 528, 543], "ζ = 1/2": [80, 80, 103, 103, 107, 107, 122, 132, 169, 170, 180, 200, 200, 251, 251, 272, 323, 335, 335, 375, 469, 526, 526, 541]}}, "density_of_states": {"bin_width_cm-1": 40, "percent_of_modes": [0, 8, 17, 14, 8, 10, 12, 6, 6, 4, 1, 1, 5, 8, 2]}, "mean_frequency_cm-1": 245, "mean_frequency_by_element_cm-1": {"Na": 214, "Ag": 194, "Ba": 102, "O": 338}, "debye_temperature_of_the_mean_frequency_K": 471, "widest_gap_cm-1": 48, "branch_groups": [{"branches": 20, "range_cm-1": [0, 421], "kinetic_energy_percent": {"O": 42, "Ba": 30, "Na": 15, "Ag": 13}}, {"branches": 4, "range_cm-1": [469, 598], "kinetic_energy_percent": {"O": 90}}], "zero_point_energy_meV_per_atom": 45.6, "vibrational_free_energy_meV_per_atom": {"50 K": 45, "100 K": 42, "200 K": 28, "298 K": 4, "600 K": -110, "1000 K": -319}, "vibrational_entropy_J_per_K_mol_atoms": {"50 K": 2.6, "100 K": 8.6, "200 K": 19.4, "298 K": 27.6, "600 K": 43.7, "1000 K": 56.1}, "isochoric_heat_capacity_J_per_K_mol_atoms": {"50 K": 5.5, "100 K": 12.2, "200 K": 18.9, "298 K": 21.6, "600 K": 24.0, "1000 K": 24.6}, "isochoric_specific_heat_at_298_K_J_per_g_K": 0.369, "mean_on_site_force_constant_N_per_m": {"Na": 69, "Ag": 364, "Ba": 96, "O": 126}, "rms_displacement_along_one_axis_at_298_K_Å": {"Na": 0.107, "Ag": 0.072, "Ba": 0.085, "O": 0.097}, "rms_displacement_along_one_axis_at_0_K_Å": {"Na": 0.063, "Ag": 0.034, "Ba": 0.037, "O": 0.062}, "rms_displacement_by_axis_at_298_K_Å": {"Na": {"c": 0.136, "perpendicular to c": 0.089}, "Ag": {"c": 0.085, "perpendicular to c": 0.064}, "Ba": {"c": 0.086, "perpendicular to c": 0.085}, "O": {"c": 0.116, "perpendicular to c": 0.085}}}, "structure": {"cell": {"a": 6.058, "c": 3.649}, "sites": [["Na", "1a", 0, 0, 0], ["Ag", "1c", 0.5, 0.5, 0], ["Ba", "2e", 0, 0.5, 0.5], ["O", "4j", 0.2639, 0.2639, 0]], "relaxed_in": "r²SCAN", "starting_structure": "a calculated one, made by putting other elements into a structure from the Materials Project or the Crystallography Open Database and relaxing it with the learned potential PET-OMat"}, "ground_state": {"method": "r²SCAN", "program": "dft", "energy_above_hull_meV_per_atom": 0, "magnetic_order": "none"}, "notes_on_the_results": {"notes": ["The zone's boundary is listed only where a wave doubles the cell. The softest mode there has 72% of its kinetic energy on Ba and 19% on Ag, and moves the atoms mostly along c. Ba moves furthest."]}, "run_times": {"this_property": ["r²SCAN single point, 9 runs (8 atoms, 256 k-points): 10 to 22 s each on 4 vCPUs (Intel Xeon), summing to 3.1 min.", "r²SCAN single point, 23 runs: from 15 s (16 atoms, 128 k-points) to 72 s (32 atoms, 64 k-points) on 16 vCPUs (Intel Xeon), summing to 13 min.", "r²SCAN DFPT permittivity and Born charges with their ground state (8 atoms, 160 k-points, further k-points of its own for the field's response): 22 s on 16 vCPUs (Intel Xeon).", "phonopy, phonon spectrum and thermal properties from given force constants (8 atoms): 2 s on 4 vCPUs (AMD EPYC).", "phonopy, phonon density of states from given force constants (8 atoms): 2 s on 4 vCPUs (AMD EPYC).", "phonopy, phonon dispersion from given force constants (8 atoms): 2 s on 4 vCPUs (AMD EPYC).", "Together these used 3.9 vCPU-hours."]}}